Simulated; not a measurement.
{"subject": "Segregation of N as an interstitial to the coincidence interface of RuAl(110) with Ti(0001)", "series": ["Guests as interstitials at the coincidence interface of RuAl(110) with Ti(0001), in which the guest changes", "N as an interstitial at the interfaces of RuAl (CsCl type), in which the other material or the faces that meet changes"], "method": "Plane-wave PAW r²SCAN, at a cutoff of 510 eV, with no spin–orbit coupling, zero-point energy or entropy. The periodic cell has 192 sites and one guest for every 1.26 nm² of the interface, 9.9 Å from its images. Its size is fixed, and its second interface, whose atoms are held, is 12.8 Å away across the RuAl. The learned potential PET-MAD proposed forms at the interface from 66 starts. r²SCAN relaxed 6 of those forms, mostly the likeliest to be lowest. The perfect crystal, in a cell of 128 sites, was searched likewise. Throughout, the perfect crystal included, the guest is an added atom. It may prefer another sort of site, which isn't compared here. A guest beside a vacancy wasn't tried, and a large one may lie lower there. Nor was it tried on the sites of the Ti or inside that, where it may lie lower. Relaxations ran to 0.015 eV/Å, looser than the program's default, on 3 k-points with a Gaussian smearing of 0.25 eV. Each energy is a single point on 20 k-points, at a smearing of 0.15 eV, with a search for lower electronic states, extrapolated to no smearing. In those the program solves a few k-points and interpolates to the rest, which isn't its default, and the search's trials take a coarser mesh. The other cells' meshes are about as dense. The other methods are such single points on r²SCAN's lowest structures, scaled to their own volume of RuAl: PBEsol (480 eV, lengths × 0.9975) and RPBE (480 eV, lengths × 1.0131). Neighbours are an element's atoms up to 1.25 times as far as its nearest. A Bader charge is left out where the program warned that the basins are ill-defined. A segregation energy is a form's energy less that of the guest's lowest form in the perfect crystal, so a negative one means that the interface binds it. Whether the guest would dissolve or precipitate isn't tested.", "known_errors": "In our tests on 6 cases at interfaces, twice the area moved the lowest segregation energy by 0.04 eV on average (8% of the mean size, and at most 0.11 eV), and the change in the work of separation by 0.07 eV on average (8% of the mean size, and at most 0.18 eV). Harder searches on other potentials found a form over 0.05 eV lower, in the bulk or at the interface, in none of 20 random cases, and on the faces in 4 of 20. None of those tests had a compound wire or SiO2. An added guest in a conducting compound has many forms. ", "lab_check": "Too few measurements could be compared to pass or fail our segregation energies at interfaces. Against the only one, a loosely measured enthalpy at Al's interface with Al₂O₃, r²SCAN bound the guest too weakly, by 57% of the measured size.", "clean_interface": {"method": "r²SCAN", "surface_cells_of_wire_and_partner": [10, 18], "angle_between_their_shortest_lattice_vectors_deg": 5.3, "wire_strain_percent": 0, "partner_principal_strains_percent": [-2.2, -4.2], "wire_thickness_A": 12.8, "partner_thickness_A": 9.5, "wire_atoms_in_a_full_layer": 20, "wire_atoms_added_at_the_interface": 0, "wires_outer_layers": [{"atoms": 20, "spacing_from_the_partners_first_layer_A": 2.24}], "pairs_across_the_interface": {"Al-Ti": {"shortest_A": 2.73, "within_3.37_A": {"pairs_per_nm2": 25.4, "mean_A": 2.95}}, "Ru-Ti": {"shortest_A": 2.46, "within_3.67_A": {"pairs_per_nm2": 31.8, "mean_A": 2.91}}}, "work_of_separation_J_m2": 4.82, "work_of_parting_one_layer_within_the_wire_J_m2": 4.22, "found_by": "learned potentials' searches over translations and the number of the wire's formula units, with the lowest forms relaxed in r²SCAN. The orientation and termination were chosen, and the interface was kept sharp."}, "in_the_perfect_crystal": [{"form": "interstitial", "r²SCAN": {"nearest_site_of_the_clean_cell_A": 1.49, "guest_to_neighbours_A": {"Al": [1.83, 1.83], "Ru": [2.1, 2.1, 2.1, 2.1]}, "guest_Voronoi_volume_A3": 8.0, "largest_move_of_the_host_A": 0.33, "guest_Bader_charge_e": -1.75}}], "at_the_interface": [{"form": "interstitial, on the plane", "such_places_per_nm2": 0.79, "r²SCAN": {"nearest_site_of_the_clean_cell_A": 1.67, "guest_to_neighbours_A": {"Al": [1.91], "Ti": [1.97, 2.03, 2.05], "Ru": [2.09, 2.1]}, "guest_Voronoi_volume_A3": 8.3, "largest_move_of_the_host_A": 0.33, "segregation_energy_eV": -2.44}}, {"form": "interstitial, on the plane", "such_places_per_nm2": 0.79, "r²SCAN": {"nearest_site_of_the_clean_cell_A": 1.81, "guest_to_neighbours_A": {"Al": [1.93], "Ti": [1.99, 2.01, 2.05], "Ru": [2.08, 2.1]}, "guest_Voronoi_volume_A3": 8.3, "largest_move_of_the_host_A": 0.15, "segregation_energy_eV": -2.42}}, {"form": "interstitial, on the plane", "such_places_per_nm2": 0.79, "r²SCAN": {"nearest_site_of_the_clean_cell_A": 1.56, "guest_to_neighbours_A": {"Al": [1.89], "Ti": [1.95, 2.05, 2.06], "Ru": [2.11, 2.11]}, "guest_Voronoi_volume_A3": 8.4, "largest_move_of_the_host_A": 0.44, "segregation_energy_eV": -2.36}}, {"form": "interstitial, on the plane", "such_places_per_nm2": 0.79, "r²SCAN": {"nearest_site_of_the_clean_cell_A": 1.75, "guest_to_neighbours_A": {"Al": [1.94], "Ti": [2.0, 2.0, 2.05], "Ru": [2.06, 2.1]}, "guest_Voronoi_volume_A3": 8.3, "largest_move_of_the_host_A": 0.31, "segregation_energy_eV": -2.24}}, {"form": "interstitial, on the plane", "such_places_per_nm2": 0.79, "r²SCAN": {"nearest_site_of_the_clean_cell_A": 1.78, "guest_to_neighbours_A": {"Al": [1.93], "Ti": [2.01, 2.03, 2.07], "Ru": [2.06, 2.08]}, "guest_Voronoi_volume_A3": 8.4, "largest_move_of_the_host_A": 0.17, "segregation_energy_eV": -2.23}}, {"form": "interstitial, on the plane", "such_places_per_nm2": 0.79, "r²SCAN": {"nearest_site_of_the_clean_cell_A": 1.66, "guest_to_neighbours_A": {"Al": [1.91], "Ti": [1.99, 2.05, 2.06], "Ru": [2.08, 2.08]}, "guest_Voronoi_volume_A3": 8.4, "largest_move_of_the_host_A": 0.37, "segregation_energy_eV": -2.21}}], "lowest_form": {"segregation_energy_eV": {"r²SCAN": -2.44, "PBEsol": -2.47, "RPBE": -2.32}, "agreement": "The methods agree on the sign. In r²SCAN, PBEsol and RPBE the interface binds the guest. They span 0.15 eV, or 6% of the largest."}, "cohesion": {"method": "The cell is parted between its two materials by 13 Å of vacuum, with a dipole correction, and relaxed. The change in the work of separation is the guest's energy on the faces less that in its lowest form at the interface (Rice and Wang's measure), so a positive one strengthens it and a negative one embrittles it. This is ideal brittle parting, with no plasticity, and it matters only as far as the guest gathers there. r²SCAN relaxed 4 of the potential's forms on the faces. The two materials stay joined at the cell's second interface.", "lab_check": "This sort missed its lab check, of the sign of a guest's effect on adhesion. With the guest in the lowest form that counted on either face, r²SCAN (in some cases r²SCAN+rVV10) had the right sign in 12 of 13 cases where it lowers a measured adhesion, and in 6 of 11 where it raises one (3 of 11 before we found values on oxides' faces unsound, and stopped counting them). With the guest kept on the wire's face those were 9 of 13 and 9 of 11. Most of the measurements are loose, and a bare face can be far more reactive than a real one.", "doubts": ["Some of these results are doubtful; see the notes after them."], "with_the_guest_on_the_face_of_the_wire": {"form": "added, 1.1 Å beyond the outermost plane of the face of RuAl", "r²SCAN": {"guest_to_neighbours_A": {"Ru": [1.85, 1.85], "Al": [2.0]}, "largest_move_of_the_host_A": 0.19, "guest_Bader_charge_e": -1.17, "change_in_work_function_eV": 0.08, "segregation_energy_eV": -1.39}, "change_in_work_of_separation_eV_per_guest": {"r²SCAN": 1.05, "PBEsol": 0.99, "RPBE": 0.73}, "at_this_coverage": {"r²SCAN": {"J_m2": 0.13, "percent_of_the_clean_work": 2.8}}, "agreement": "The methods agree on the sign. In r²SCAN, PBEsol and RPBE it raises the work of this parting, which isn't the easiest. They span 0.32 eV, or 30% of the largest."}, "with_the_guest_on_the_face_of_the_other_material": {"form": "added, 1.1 Å beyond the outermost plane of the face of Ti", "r²SCAN": {"guest_to_neighbours_A": {"Ti": [1.89, 1.89, 1.89]}, "largest_move_of_the_host_A": 0.21, "change_in_work_function_eV": 0.13, "segregation_energy_eV": -3.31}, "change_in_work_of_separation_eV_per_guest": {"r²SCAN": -0.87, "PBEsol": -0.95, "RPBE": -1.19}, "at_this_coverage": {"r²SCAN": {"J_m2": -0.11, "percent_of_the_clean_work": -2.3}}, "agreement": "The methods agree on the sign. In r²SCAN, PBEsol and RPBE it lowers the work of separation of the interface. They span 0.32 eV, or 27% of the largest."}, "notes_on_the_results": {"doubts": ["In r²SCAN, PBEsol and RPBE, on the faces, the cell without the guest is magnetic, and the guest can change its moments.", "The clean RuAl parts more easily within itself, so this isn't where the joint would break, and its own atoms may also gain by staying on the other face."]}}, "structure": {"about": "The lowest form at the interface, relaxed in r²SCAN, in Å, from the guest outwards. The interface is normal to z.", "cell": [[8.948, 4.218, 0.0], [-2.983, 12.655, 0.0], [-0.149, -0.954, 22.234]], "atoms": "N 0.00 0.00 0.00; Al -0.06 -1.27 -1.43; Ti 0.16 1.52 1.25; Ti -1.44 -0.88 1.13; Ti 1.38 -1.06 1.08; Ru 1.43 1.02 -1.14; Ru -1.46 1.04 -1.09; Ti -2.64 1.63 1.08; Ti 3.01 1.20 0.89; Al 2.91 -1.14 -1.32; Al 0.00 3.12 -1.36; Al -3.00 -1.12 -1.35; Al -0.05 0.98 -3.39; Ti -0.17 -3.41 0.90; Ru 1.39 -3.28 -1.14; Ti -1.25 0.74 3.45; Ti 1.65 0.53 3.37; Ru -1.59 -3.26 -1.17; Ru 1.44 -1.13 -3.37; Ti -0.02 -1.78 3.41; Ru -1.55 -1.12 -3.38; Ti -0.92 4.09 1.03; Ti 1.83 3.82 1.00; Ti -3.05 -3.19 0.85; Ti -4.33 -0.66 1.06; Al 3.00 3.09 -1.38; Al -3.02 3.11 -1.35; Ti 2.71 -3.54 0.91; Al 2.92 0.98 -3.36; Al -3.02 0.99 -3.32; Ti 4.34 -1.27 1.13; Ru 4.41 0.99 -1.16; Al -0.07 -3.26 -3.39; Ru -4.49 0.99 -1.04; Ti 0.46 3.18 3.45; Ti -2.88 -1.59 3.39; Ru 1.46 3.08 -3.37; Ru -1.55 3.08 -3.36; Ti 2.80 -2.01 3.39; Ti -2.32 3.30 3.39; Ti -4.02 0.99 3.42; Ti 3.21 2.85 3.35; Ru 1.44 5.20 -1.05; Al 2.91 -3.25 -3.36; Al -0.13 -5.34 -1.39; Ti -1.69 -4.09 3.29; Ru -1.56 5.22 -1.05; Ti 4.45 0.37 3.31; Ti 1.18 -4.33 3.30; Ru 4.37 -3.28 -1.09; Al -3.05 -3.24 -3.38; Al -0.06 -1.12 -5.50; Ru 4.39 -1.14 -3.37; Ru -4.50 -1.12 -3.38; Ru 1.44 0.99 -5.47; Ru -1.55 0.99 -5.46; Ti -3.62 4.36 1.10; Ti -5.37 1.93 1.09; Ti 0.24 1.47 5.82; Ti -1.74 -5.70 1.04; Ti 1.07 -5.90 0.99; Ti -1.41 -0.90 5.90; Ti 1.42 -1.13 5.89; Al -0.06 5.19 -3.34; Al 2.87 -5.35 -1.40; Al -0.05 3.10 -5.50; Al 2.92 -1.12 -5.50; Al -3.11 -5.35 -1.35; Al -3.04 -1.12 -5.51; Ru -4.54 3.09 -3.37; Ru 1.41 -5.36 -3.39; Ru 1.43 -3.23 -5.47; Ru -1.58 -5.36 -3.38; Ru -1.56 -3.23 -5.47; Ti -2.55 1.75 5.85; Ti 0.85 6.50 1.04; Ti 3.03 1.23 5.78; Ti -0.69 5.72 3.36; Ti -0.23 -3.42 5.76; Ti 2.14 5.45 3.38; Ti 5.54 -3.79 1.04; Al 2.94 5.20 -3.33; Al -3.05 5.19 -3.33; Ti 3.98 -4.55 3.32; Al 2.93 3.10 -5.50; Al -3.04 3.10 -5.49; Ru 4.41 0.99 -5.46; Ti -5.15 3.58 3.37; Ru -4.53 1.00 -5.44; Ti -0.89 4.13 5.80; Ti -4.22 -0.63 5.85; Ti 1.93 3.88 5.82; Ti -3.09 -3.21 5.78; Ti 2.63 -3.64 5.78; Ti 4.25 -1.36 5.87; Ti -0.47 -6.67 3.38; Al -0.05 0.99 -7.56; Ru 1.44 5.21 -5.44; Al -0.07 -5.34 -5.50; Ru -1.56 5.20 -5.44; Ru -1.58 -7.46 -1.02; Ru 4.40 -3.24 -5.46; Ru 1.43 -1.12 -7.60; Ru -1.55 -1.12 -7.60; Al 2.90 7.31 -1.37; Ti -3.27 -6.46 3.41; Ti -3.67 4.36 5.82; Ti -5.34 2.01 5.81; Al 2.94 0.99 -7.57; Ru 1.42 7.31 -3.39; Al -3.04 0.99 -7.55; Al 2.92 -5.34 -5.51; Al -0.07 -3.23 -7.58; Al -3.06 -5.34 -5.50; Ti 1.48 0.46 8.15; Ti -1.30 0.69 8.19; Ru 1.44 3.11 -7.61; Ru -1.55 3.10 -7.60; Ti 0.94 -5.98 5.80; Ti -1.87 -5.79 5.84; Ti -0.10 -1.88 8.32; Ti 0.42 3.07 8.10; Ti 0.77 6.46 5.75; Al 2.91 -3.23 -7.57; Al -3.06 -7.46 -3.33; Al -3.04 -3.23 -7.58; Ru 4.41 -1.12 -7.60; Ti 5.46 -3.87 5.82; Ti -2.96 -1.67 8.25; Ru -4.53 -1.11 -7.61; Ti 2.79 -2.05 8.33; Ti 3.17 2.79 8.11; Ti -2.28 3.41 8.19; Ti -4.06 0.96 8.16; Ti 4.34 0.26 8.06; Al -0.06 5.21 -7.55; Ti -1.70 -4.14 8.02; Ti 1.20 -4.35 8.03; Ru -1.56 -7.45 -5.45; Ru -4.54 3.10 -7.61; Ru 1.43 -5.34 -7.61; Ru -1.56 -5.34 -7.60; Al 2.92 7.32 -5.50; Al 2.92 5.21 -7.55; Al -3.05 5.21 -7.55; Al -0.05 -1.11 -9.69; Ru -1.53 1.00 -9.66; Ru 1.45 1.01 -9.67; Ti -0.58 5.81 8.10; Ti 2.16 5.53 8.06; Ti 4.09 -4.58 8.11; Al 2.92 -1.11 -9.68; Al -0.05 3.11 -9.73; Al -3.03 -1.11 -9.71; Ti -5.03 3.65 8.19; Ru 1.42 -3.23 -9.71; Ru -1.55 -3.22 -9.72; Ru 1.30 2.15 10.20; Al -0.15 0.04 10.57; Ti -0.40 -6.61 8.25; Ru -1.69 2.17 10.24; Ru 1.30 -2.05 10.35; Al 2.93 3.12 -9.73; Ru -1.66 -2.03 10.32; Al -3.04 3.11 -9.72; Ru 1.42 7.31 -7.61; Ru 4.43 1.01 -9.70; Ru -4.53 1.00 -9.68; Al 2.82 0.05 10.53; Ti -3.27 -6.43 8.31; Al -3.13 0.06 10.57; Al -3.06 -7.45 -7.55; Al -0.07 -5.33 -9.71; Ru -1.56 5.21 -9.67; Ru 1.43 5.22 -9.69; Ru 4.39 -3.23 -9.68; Al -0.22 -4.18 10.48; Ru 4.25 -2.06 10.35; Al -0.23 4.28 10.54; Ru -4.65 -2.01 10.24; Al -3.05 -5.33 -9.68; Ru -4.69 2.19 10.24; Al 2.73 -4.17 10.52; Al 2.79 4.28 10.53; Al -3.18 -4.16 10.49; Al -3.25 4.28 10.59; Ru -4.56 5.21 -9.66; Ru 1.26 6.38 10.21; Ru 1.24 -6.32 10.26; Al -0.08 7.32 -9.73; Ru -1.74 -6.30 10.33; Al 2.91 7.32 -9.72; Al 5.69 -4.15 10.57"}, "run_times": ["relaxations with the learned potential PET-MAD, which propose the guest's sites, 3 runs (128 to 192 atoms): 101 to 270 s each on 16 vCPUs (AMD EPYC, Intel Xeon).", "r²SCAN relaxation, 2 runs (128 to 129 atoms): 128 to 190 s each on 8 vCPUs (AMD EPYC).", "r²SCAN single point, with a search for lower electronic states, in the DFT code, 8 runs (128 to 193 atoms): 37 to 93 s each on one H200.", "PBEsol stresses of the perfect crystal, for its lattice, in the DFT code (2 atoms): 5 s on 16 vCPUs (AMD EPYC).", "PBEsol single point, with a search for lower electronic states, in the DFT code (129 atoms): 23 s on one H100.", "PBEsol single point, with a search for lower electronic states, in the DFT code, 7 runs (128 to 193 atoms): 22 to 69 s each on one H200.", "RPBE stresses of the perfect crystal, for its lattice, in the DFT code (2 atoms): 5 s on 16 vCPUs (AMD EPYC).", "RPBE single point, with a search for lower electronic states, in the DFT code, 7 runs (129 to 193 atoms): 22 to 43 s each on one H200.", "RPBE single point, with a search for lower electronic states, in the DFT code (128 atoms): 24 s on one H100.", "r²SCAN relaxation, 2 runs (192 atoms): 241 to 367 s each on 16 vCPUs (AMD EPYC, Intel Xeon).", "r²SCAN relaxation, 12 runs (192 to 193 atoms): 13 to 52 s each on one H200.", "r²SCAN single point, with a search for lower electronic states, in the DFT code, 6 runs (193 atoms): 1,381 to 2,492 s each on 16 vCPUs (AMD EPYC, Intel Xeon).", "r²SCAN relaxation, in which at least one calculation stopped for want of memory: 387 s on 16 vCPUs (AMD EPYC)."]}